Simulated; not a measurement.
{"formula": "MgV2O6", "space_group": "C2/m", "property": "core-level binding energy in X-ray photoemission", "of": {"line": "V 2p3/2"}, "method": {"name": "HSE06 without the valence electrons' spin–orbit coupling, with a core electron taken out of one atom in a supercell of 54 atoms, and the valence electrons relaxed (ΔSCF)", "program": "dft", "known_error": "In our tests without moments, this calculation in HSE06 put 15 measured lines of elements past Ti too low by 0.4 to 2.8 eV, so only differences between one element's crystals should be set against measurements."}, "notes": ["The hole leaves the supercell charged. The DFT code adds 0.53 eV for its periodic images, with the electrons' permittivity of 3.9 to 5.5 that it gives in r²SCAN.", "Counted from the valence band's top, an energy tells as much of that top as of the atom's charge, and a spectrum that is counted from the Fermi level would lie higher.", "The energies are the calculation's own, with no measured line to set their scale. In the supercell, the DFT code's search for a lower state of the electrons was off. Satellites, vibrations and surfaces are left out.", "The remaining notes are on the crystal's structure and ground state.", "A real form can lie above another if it is made at high pressure or temperature. DFT can also misrank two forms, as r²SCAN puts rutile above anatase, and hcp Co above bcc.", "In our tests on thirteen oxides of pentavalent V, the gap in r²SCAN was from 13% narrower than the measured one to 30% wider, and more often wider."], "caution": "The crystal's structure or ground state is in some doubt; see the notes after the results.", "structure": {"cell": {"a": 9.327, "b": 3.439, "c": 6.784, "beta": 111.58}, "sites": [["Mg", "2a", 0, 0, 0], ["V", "4i", 0.1952, 0, 0.6596], ["O", "4i", 0.0416, 0, 0.7267], ["O", "4i", 0.3085, 0, 0.4364], ["O", "4i", 0.3488, 0, 0.8853]], "relaxed_in": "r²SCAN", "starting_structure": "a measured one from the Crystallography Open Database"}, "values": {"binding_energy_from_the_valence_band_top_eV": 514.17, "counted_from": "the valence band's top"}, "ground_state": {"method": "r²SCAN", "program": "dft", "energy_above_hull_meV_per_atom": 13, "magnetic_order": "none"}, "notes_on_the_results": {"notes": ["The same calculation in plain r²SCAN gives 517.26 eV. Part of that difference is the core's own, and alike in all of the element's crystals.", "The energies include +0.06 eV, by which a finer search of the k-points moves their zero in the ground state's own functional.", "The remaining notes are on the crystal's structure and ground state.", "The crystal lies 13 meV per atom above another structure of this formula, one built by analogy with a form of NiV₂O₆, in space group C2/c."]}, "run_times": {"this_property": ["HSE06 single point (9 atoms, 60 k-points): 8 s on 16 vCPUs (AMD EPYC).", "r²SCAN DFPT permittivity and Born charges with their ground state (9 atoms, 240 k-points, 240-point k-mesh for the density and further k-points of its own for the field's response): 9 s on 16 vCPUs (AMD EPYC).", "pydefect, image-charge correction: 2 s on 4 vCPUs (AMD EPYC).", "HSE06 ΔSCF core-level binding energy from a ground state and a spin-polarised core-hole run (54 atoms, 9 k-points): 14 min on 16 vCPUs (AMD EPYC).", "r²SCAN single point (9 atoms, 54 k-points): 6 s on 4 vCPUs (AMD EPYC).", "r²SCAN ΔSCF core-level binding energy from a ground state and a spin-polarised core-hole run (54 atoms, 9 k-points): 61 s on 16 vCPUs (AMD EPYC).", "Together these used 4.1 vCPU-hours."]}}